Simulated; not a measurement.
{"series": "Cu through sheets with two chalcogen vacancies, one in each face and as close as they can be", "what_changes": "the sheet", "about": "These values are gathered from the members' own records, and the series may have further members that aren't given here. A pair of members is compared in the methods that have both. The methods disagree on it if two put it in opposite orders, each by more than any stated margin, and it's otherwise too close to tell if one is within that margin. Signs are counted likewise. A percentage is null where the mean size is within the margin. Agreement between methods doesn't show that they're right.", "quantities": [{"quantity": "the barrier for one neutral atom to pass through, from where it lands on the upper face (0 where it falls into the opening; a low one can hide a deep trap, as it leaves out the energy to get away), in eV", "methods_and_checks": ["Plane-wave PAW DFT in our DFT code, on a neutral, free-standing sheet. r²SCAN+rVV10 (in TaS₂ and NbS₂, rev-vdW-DF2) relaxed the minima and paths, which the learned potential PET-MAD-S 1.6 proposed, and the other functionals are single points at its structures. The barriers are unchecked, as we found no measured one for a metal's passage through a known opening. Against related measurements, mostly on supported sheets or bulk crystals, r²SCAN+rVV10 missed two of our marks. Taking a top under the free atom's energy plus 0.3 eV as passable, it gave 4 of 5 reported outcomes (3 of them inferred with DFT's help), but not the only one that was blocked, Au at bilayer silica. For K on graphene it gave a binding 46% (0.46 eV) stronger, and a height just over 7% lower, than those on graphite, against marks of 25% and 7%. It met our marks on 6 bond lengths in graphene's holes (1.2% off on average; 4 are EXAFS fits of N-doped carbon powders) and on adatoms' sites and magnetism (5 of 6 right, but not Co's site). The search can miss a lower path or minimum. A second one, with other random starts and twice the effort, moved 5 of 58 random cases' barriers by over 0.1 eV: one down by 0.4 eV (53%), and four up by 8 to 14%. Another learned potential led DFT to a barrier over 0.1 eV lower in 2 of 27 (by 4 to 5%), and to such a deeper minimum in 1 of 28 (by 7% of its binding). Cells about twice as large moved 10 barriers by 0.05 eV on average (1.5% of their mean, but 45% of the smallest), and their binding energies by up to 7%, though the cases that depend most on the k-mesh weren't among them. In 4 cases VASP, on the same structures, differed by up to 0.02 eV in the barrier (at most 8%) and up to 0.13 eV in the binding energy (29% of that one)."], "members": [{"member": "monolayer 1H-MoSe₂", "r²SCAN+rVV10": 2.0, "HSE06+rVV10": 2.32, "rev-vdW-DF2": 2.07, "RPBE": 2.36}, {"member": "monolayer 1H-MoS₂", "r²SCAN+rVV10": 3.0, "HSE06+rVV10": 3.31, "rev-vdW-DF2": 3.05, "RPBE": 3.41}, {"member": "monolayer 1H-MoTe₂", "note": "In r²SCAN+rVV10 the opening holds the atom 1.4 eV more tightly than the perfect sheet does, so getting away costs more than passing.", "r²SCAN+rVV10": 0.77, "HSE06+rVV10": 0.86, "rev-vdW-DF2": 0.89, "RPBE": 0.96}, {"member": "monolayer 1H-NbS₂", "rev-vdW-DF2": 1.22, "RPBE": 1.48}, {"member": "monolayer 1H-TaS₂", "rev-vdW-DF2": 0.9, "r²SCAN+rVV10": 0.89, "RPBE": 1.21}, {"member": "monolayer 1H-WSe₂", "r²SCAN+rVV10": 2.35, "HSE06+rVV10": 2.86, "rev-vdW-DF2": 2.45, "RPBE": 2.75}, {"member": "monolayer 1H-WS₂", "r²SCAN+rVV10": 3.43, "HSE06+rVV10": 3.96, "rev-vdW-DF2": 3.53, "RPBE": 3.93}, {"member": "monolayer 1T-HfSe₂", "note": "In r²SCAN+rVV10 the opening holds the atom 1.1 eV more tightly than the perfect sheet does, so getting away costs more than passing. ", "r²SCAN+rVV10": 0.72, "HSE06+rVV10": 0.69, "rev-vdW-DF2": 0.51, "RPBE": 0.66}, {"member": "monolayer 1T-HfS₂", "r²SCAN+rVV10": 1.01, "HSE06+rVV10": 1.01, "rev-vdW-DF2": 0.81, "RPBE": 1.0}, {"member": "monolayer 1T-PtSe₂", "note": "In r²SCAN+rVV10 the opening holds the atom 2.0 eV more tightly than the perfect sheet does, so getting away costs more than passing. The finer k-mesh moved r²SCAN+rVV10's barrier from 0.75 to 0.89 eV, so it probably depends on the cell's size too.", "r²SCAN+rVV10": 0.89, "HSE06+rVV10": 1.01, "rev-vdW-DF2": 0.99, "RPBE": 1.03}, {"member": "monolayer 1T-SnS₂", "r²SCAN+rVV10": 0.98, "HSE06+rVV10": 0.88, "rev-vdW-DF2": 0.91, "RPBE": 0.86}, {"member": "monolayer 1T-ZrS₂", "r²SCAN+rVV10": 1.09, "HSE06+rVV10": 0.98, "rev-vdW-DF2": 0.84, "RPBE": 0.99}]}, {"quantity": "the atom's binding energy in the deepest minimum that was found at the opening with the sheet's atoms in their places, from the free atom (positive where it binds), in eV", "methods_and_checks": ["Plane-wave PAW DFT in our DFT code, on a neutral, free-standing sheet. r²SCAN+rVV10 (in TaS₂ and NbS₂, rev-vdW-DF2) relaxed the minima and paths, which the learned potential PET-MAD-S 1.6 proposed, and the other functionals are single points at its structures. The barriers are unchecked, as we found no measured one for a metal's passage through a known opening. Against related measurements, mostly on supported sheets or bulk crystals, r²SCAN+rVV10 missed two of our marks. Taking a top under the free atom's energy plus 0.3 eV as passable, it gave 4 of 5 reported outcomes (3 of them inferred with DFT's help), but not the only one that was blocked, Au at bilayer silica. For K on graphene it gave a binding 46% (0.46 eV) stronger, and a height just over 7% lower, than those on graphite, against marks of 25% and 7%. It met our marks on 6 bond lengths in graphene's holes (1.2% off on average; 4 are EXAFS fits of N-doped carbon powders) and on adatoms' sites and magnetism (5 of 6 right, but not Co's site). The search can miss a lower path or minimum. A second one, with other random starts and twice the effort, moved 5 of 58 random cases' barriers by over 0.1 eV: one down by 0.4 eV (53%), and four up by 8 to 14%. Another learned potential led DFT to a barrier over 0.1 eV lower in 2 of 27 (by 4 to 5%), and to such a deeper minimum in 1 of 28 (by 7% of its binding). Cells about twice as large moved 10 barriers by 0.05 eV on average (1.5% of their mean, but 45% of the smallest), and their binding energies by up to 7%, though the cases that depend most on the k-mesh weren't among them. In 4 cases VASP, on the same structures, differed by up to 0.02 eV in the barrier (at most 8%) and up to 0.13 eV in the binding energy (29% of that one)."]}]}